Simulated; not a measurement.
{"film": "amorphous In–Ga–Zn oxide (In:Ga:Zn = 2:3:1)", "defect": "one added H", "method": "Plane-wave PAW DFT in VASP 6.6.1, with the potentials In_d, Ga_d_GW, Zn, O and H, at 450 eV, in a periodic amorphous cell of about 72 metal atoms, made self-consistent at the one k-point (¼, ¼, ¼). Each run begins with a rough one in PBEsol, which in a charged cell gives a BRMIX warning, as it starts from neutral atoms. Every run is a single point at a structure that r²SCAN relaxed in our DFT code, in a cell that a learned potential had quenched. A defect's structure is a minimum from a search about one site. It needn't be the lowest there, nor its charge the stable one. The cell has one defect for about 100 O, and a uniform background cancels any charge. Its O are matched to the perfect film's by the least movement, which also names any vacant site, and a distance from the defect is from the nearest of that site and its H. r²SCAN and LAK are meta-GGAs, and HSE06 is a screened hybrid. A shift is a core electron's binding energy, as XPS sees it, less its element's mean in the perfect cell. An initial-state shift has no hole, and is that of the depth of r²SCAN's 1s level, for the metals too. A shift with the hole comes from the cost in total energy of taking an electron from one atom's O 1s, In 3d, Ga 2p or Zn 2p shell and out of the cell, while the valence electrons relax, without spin, and the atoms and the other core electrons are held. That cost less the 1s level's depth is set against its mean over eight O, or two atoms of that metal, drawn at random from the perfect cell, and the difference is added to the initial-state shift. A defect's cell is aligned with the perfect one on the levels of the half of the atoms that lie furthest from the defect. The atoms described are any hydroxyl's O, the nearest metal to any H on metal and, where electrons are trapped, the nearby metal or pair of metals whose spheres gain most s electrons in r²SCAN. Beside an H, those must also match the metals that hold the electrons in our DFT code. If that leaves no O or no metal, the most changed one is added, which is that within 4 Å whose 1s level the defect moves most, up or down. In, Ga and Zn count as bonded to O within 2.65, 2.35 and 2.5 Å, and to H within 2.45, 2.2 and 2.25, and H to O within 1.3.", "film's_making": "The film is modelled by 8 cubic, periodic and stoichiometric cells of 174 atoms, with no surface and no hydrogen of their own. A learned potential cooled each from a melt, at 10 K/ps from 1,900 to 700 K, at no pressure. r²SCAN relaxed the cells to zero pressure, though a cube keeps a shear stress of about 1 GPa, and aged them: it put a vacancy (neutral, and +2) or a proton at each O, or a hydride beside each metal atom, relaxed, undid that and relaxed again, and kept any form that was over 0.04 eV lower with no O–O or metal–metal bond. A wider search can still find lower ones. A sputtered or ALD film isn't made so, and its structure may differ.", "known_errors": "An initial-state shift can have the wrong sign beside a defect: in our first 450 or so defects, r²SCAN's hole added 0.4 to 1.0 eV at a hydroxyl, and took 0.3 to 1.0 eV from a metal with trapped electrons, 0.2 ± 0.1 from a hydride's metal and 0.1 ± 0.2 from an O beside a vacancy. Beside a charged defect that was alone, with no free carriers, the shifts would be roughly 0.2 eV higher for each positive charge and lower for each negative one, which can be 100% of them, and that isn't added. The few drawn atoms leave the zero of the shifts with a hole unsure by about 0.04 eV, or 8% of a shift of 0.5 eV. In five defects' cells, a cutoff of 600 eV or four k-points moved r²SCAN's shifts by at most 0.01 eV, or 2% of their mean size. Between gases, such shifts were within about 5% of those of PySCF with all electrons, though each metal had only two or three gases. No larger cell was tried, and no second code has repeated a film.", "lab_check": "Against hydroxyls' measured O 1s shifts in eight crystalline hydroxides and oxyhydroxides, r²SCAN's were 14% (0.16 eV) off on average, mostly too small, which passes our bar of 25%. LAK's and HSE06's were 12% off. In amorphous InGaZnO₄, ZnGa₂O₄ and ZnAl₂O₄, seven separations of O 1s from a metal's line, less the same in that metal's own oxide, were 92% (0.23 eV) off in r²SCAN, which misses that bar, though the sources themselves scatter by 0.1 to 0.3 eV. The shifts of metal–metal bonds in GaSe and InSe had the right sign and were 33% too small, but are too few for a test. No shift at a vacancy or a hydride was checked.", "series": "XPS shifts: added H atoms in amorphous In–Ga–Zn oxide (In:Ga:Zn = 2:3:1)", "cell": {"name": "cell 6, site 103", "atoms_with_no_defect": "In24 Ga36 Zn12 O102", "side_Å": 13.13, "film's_density_g/cm³": 5.81}, "charge": "−1", "hydrogen_is": "H on metal", "atoms_within_4_Å_of_the_defect_or_described_below,_by_their_numbers_in_this_cell,_xyz_in_Å": "H 174: 0.00 0.00 0.00; Ga 30: -1.85 0.17 -0.32; Ga 49: 1.66 -0.71 0.78; In 1: 0.76 1.44 -1.14; O 103: 2.01 1.22 0.58; O 127: -1.23 0.80 -1.97; O 119: -1.80 1.25 1.19; O 81: 0.44 -1.14 2.20; O 140: -1.98 -1.60 0.16; Zn 66: -0.52 0.52 2.45; O 94: 1.17 -0.55 -2.24; O 153: 1.10 -2.34 0.02; O 98: -0.53 3.06 -0.61; In 7: -0.79 -2.92 1.23; Ga 33: 0.98 -2.64 -1.79; O 106: 0.62 2.09 2.87; O 145: -0.73 -2.52 -2.57; In 11: -0.59 -0.63 -3.58; O 85: 3.54 -0.91 0.80; O 168: -3.79 0.22 -0.40; Ga 24: 1.89 3.03 1.57; In 18: -1.93 3.37 0.94", "about_this_form": ["This form came from a search for H on metal, which usually isn't the lowest at this charge: in r²SCAN a hydroxyl beside a metal–metal bond is often lower."], "atoms": [{"line": "O 1s of atom 85", "is": "the most changed O within 4 Å", "neighbours_(and_how_many_O_each_metal_has)": "Ga at 1.89 Å (4 O), In at 2.08 Å (6 O), In at 2.12 Å (6 O)", "from_the_defect_Å": 3.74, "in_the_perfect_film": "Ga at 1.86 Å (4 O), In at 2.11 Å (6 O), In at 2.11 Å (5 O)", "moved_from_there_Å": 0.09, "initial-state_shift_in_r²SCAN_eV": 0.08, "of_which_the_change_from_the_perfect_film_eV": -0.35, "shift_with_the_hole_eV": {"r²SCAN": -0.05, "LAK": -0.05, "HSE06": -0.04}}, {"line": "Ga 2p of atom 30", "is": "the nearest metal to an H on metal", "neighbours": "O at 1.84, 1.86, 1.87 and 1.94 Å; H at 1.89 Å; nearest metal In at 3.02 Å", "from_the_defect_Å": 1.89, "in_the_perfect_film": "O at 1.82, 1.82, 1.84 and 1.87 Å; nearest metal In at 2.95 Å", "moved_from_there_Å": 0.23, "initial-state_shift_in_r²SCAN_eV": 0.22, "of_which_the_change_from_the_perfect_film_eV": -0.08, "shift_with_the_hole_eV": {"r²SCAN": 0.02, "LAK": 0.03, "HSE06": 0.02}}], "other_atoms_within_4_Å": {"columns": "the atom (and its neighbours), its distance from the defect in Å, its initial-state shift in r²SCAN, and the change in that from the perfect film, in eV", "rows": ["Ga 49 (4 O and 1 H, was 4 O) 1.97 0.50 0.12", "In 1 (5 O and 1 H, was 5 O) 1.99 0.34 0.03", "O 103 (In2Ga2, was InGa2) 2.42 0.08 -0.19", "O 127 (In2Ga2) 2.46 0.46 -0.30", "O 119 (In2GaZn) 2.49 0.14 -0.12", "O 81 (In2GaZn) 2.52 0.54 -0.02", "O 140 (In2Ga) 2.55 -0.01 -0.10", "Zn 66 (4 O) 2.56 0.23 0.09", "O 94 (In3Ga) 2.59 -0.13 -0.03", "O 153 (InGa3, was InGa2) 2.59 -0.10 -0.04", "O 98 (In2Ga) 3.17 -0.38 0.02", "In 7 (6 O) 3.26 0.07 0.03", "Ga 33 (5 O) 3.33 -0.14 -0.03", "O 106 (Ga2Zn2) 3.60 0.46 -0.09", "O 145 (InGa2Zn) 3.67 0.56 -0.05", "In 11 (6 O) 3.68 -0.02 -0.03", "O 168 (InGa2) 3.82 0.26 -0.27", "Ga 24 (5 O) 3.90 -0.03 -0.15", "In 18 (5 O) 4.00 -0.12 -0.04"]}, "initial-state_shifts_in_r²SCAN_of_the_cell's_102_O": {"mean_change_from_the_perfect_film_of_the_12_within_4_Å_eV": -0.13, "greatest_eV": {"here": 1.08, "at_the_same_sites_in_the_perfect_film": 1.09}, "number_over_+0.8_eV": {"here": 1, "at_the_same_sites_in_the_perfect_film": 1}}, "rough_addition_to_the_shifts_beside_the_defect_if_it_were_alone,_with_no_background_or_free_carriers,_as_a_point_charge_in_the_film's_calculated_static_permittivity_eV": -0.2, "mean_seconds_for_one_hole_on_16_vCPUs,_with_the_last_two_starting_from_r²SCAN's_orbitals": {"the start in PBEsol": 278, "r²SCAN": 464, "LAK": 538, "HSE06": 3072}, "run_times": ["r²SCAN ground state, with core levels and field gradients, in VASP, 2 runs (174 to 175 atoms): 623 to 1,086 s each on 16 vCPUs (AMD EPYC, Intel Xeon).", "single points with a core hole in r²SCAN, then LAK, then HSE06, in VASP, 2 runs (175 atoms): 4,243 to 4,467 s each on 16 vCPUs (AMD EPYC, Intel Xeon).", "LAK ground state, with core levels and field gradients, in VASP (175 atoms): 775 s on 16 vCPUs (AMD EPYC).", "HSE06 ground state, with core levels and field gradients, in VASP (175 atoms): 3,761 s on 16 vCPUs (AMD EPYC)."]}